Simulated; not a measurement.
{"series": "HCl through sheets with a six-atom hole (one ring) whose 6 rim atoms each carry one H", "what_changes": "the sheet", "about": "These values are gathered from the members' own records, and the series may have further members that aren't given here. A pair of members is compared in the methods that have both. The methods disagree on it if two put it in opposite orders, each by more than any stated margin, and it's otherwise too close to tell if one is within that margin. Signs are counted likewise. A percentage is null where the mean size is within the margin. Agreement between methods doesn't show that they're right.", "quantities": [{"quantity": "the highest saddle on the lowest way through that was found, over the free gas and the empty sheet (negative where it's no barrier to a molecule that comes from the gas), in eV", "methods_and_checks": ["Plane-wave PAW DFT in VASP 6.6.1, on a neutral, free-standing sheet. r²SCAN+rVV10 (in TaS₂ and NbS₂, rev-vdW-DF2) relaxed the minima and paths, which the learned potential PET-MAD-S 1.6 proposed, and the other functionals are single points at its structures. Energies are static, with no zero-point terms. This kind missed four of its five marks against measurements, in r²SCAN+rVV10, one of them only for want of two rates. The barriers out of bilayer silica's cage for Ar, Kr and Xe are 1% under, 11% over and 22% over those that we infer from release temperatures on Ru (Zhong et al., Adv. Funct. Mater. 29, 1806583), so their rise from Ar to Xe is 57% too steep. Ten wells on graphene are 19% deeper in all than values scaled from graphite's, and neon's twice as deep. Three wells' heights are within 4%. Of twelve measured limits on rates through perfect sheets, ten are met, and for two we have no rate. We found no measured barrier for a known vacancy, boundary or hole, so those are unchecked. The search can miss a lower path or minimum. Eight random cases were searched again, harder and from another seed: seven gave the same within 2 meV, and one a top 16% higher. In cells 1.8 times as large, three cases on graphene and h-BN had tops and wells within 7%. The other functionals are at the main one's lattice constant, so part of their spread is strain. In graphene and h-BN, RPBE gains about 0.8 eV for each Å by which the sheet's bonds lengthen in all, which can be most of a low barrier, and rev-vdW-DF2 a third of that. On the chalcogenides that turns the relaxations' noise into up to 0.01 eV, or all of helium's well. "], "members": [{"member": "graphene", "r²SCAN+rVV10": 2.37, "HSE06+D3(BJ)": 2.45, "rev-vdW-DF2": 2.24, "RPBE+D3(0)": 2.14}, {"member": "monolayer h-BN", "note": "At the top the sheet's bonds are 0.45 Å longer in all than when it is empty. By a fit across our cases, that alone lowers RPBE+D3(0)'s value by about 0.4 eV, as the sheet isn't at its own lattice constant, so the spread here isn't that of the fully relaxed methods.", "r²SCAN+rVV10": 1.81, "HSE06+D3(BJ)": 1.92, "rev-vdW-DF2": 1.71, "RPBE+D3(0)": 1.61}], "agreement": {"margin": 0.05, "all methods": {"on_each_member's_sign": {"agree": 2, "disagree": 0}, "on_each_pair's_order": {"agree": 1, "disagree": 0}}, "HSE06+D3(BJ) against r²SCAN+rVV10": {"on_each_member's_sign": {"agree": 2, "disagree": 0}, "on_each_pair's_order": {"agree": 1, "disagree": 0}, "mean_difference": 0.095, "mean_absolute_difference_as_percent_of_the_mean_size": 4.5, "mean_absolute_difference_in_changes_between_members_as_percent_of_their_mean_size": 5.4}, "rev-vdW-DF2 against r²SCAN+rVV10": {"on_each_member's_sign": {"agree": 2, "disagree": 0}, "on_each_pair's_order": {"agree": 1, "disagree": 0}, "mean_difference": -0.115, "mean_absolute_difference_as_percent_of_the_mean_size": 5.5, "mean_absolute_difference_in_changes_between_members_as_percent_of_their_mean_size": 5.4}, "RPBE+D3(0) against r²SCAN+rVV10": {"on_each_member's_sign": {"agree": 2, "disagree": 0}, "on_each_pair's_order": {"agree": 1, "disagree": 0}, "mean_difference": -0.215, "mean_absolute_difference_as_percent_of_the_mean_size": 10.3, "mean_absolute_difference_in_changes_between_members_as_percent_of_their_mean_size": 5.4}}}, {"quantity": "the lowest unbonded minimum that was found at the opening before any hump of the way through, from above, over the free gas and the empty sheet (negative where it binds), in eV", "methods_and_checks": ["Plane-wave PAW DFT in VASP 6.6.1, on a neutral, free-standing sheet. r²SCAN+rVV10 (in TaS₂ and NbS₂, rev-vdW-DF2) relaxed the minima and paths, which the learned potential PET-MAD-S 1.6 proposed, and the other functionals are single points at its structures. Energies are static, with no zero-point terms. This kind missed four of its five marks against measurements, in r²SCAN+rVV10, one of them only for want of two rates. The barriers out of bilayer silica's cage for Ar, Kr and Xe are 1% under, 11% over and 22% over those that we infer from release temperatures on Ru (Zhong et al., Adv. Funct. Mater. 29, 1806583), so their rise from Ar to Xe is 57% too steep. Ten wells on graphene are 19% deeper in all than values scaled from graphite's, and neon's twice as deep. Three wells' heights are within 4%. Of twelve measured limits on rates through perfect sheets, ten are met, and for two we have no rate. We found no measured barrier for a known vacancy, boundary or hole, so those are unchecked. The search can miss a lower path or minimum. Eight random cases were searched again, harder and from another seed: seven gave the same within 2 meV, and one a top 16% higher. In cells 1.8 times as large, three cases on graphene and h-BN had tops and wells within 7%. The other functionals are at the main one's lattice constant, so part of their spread is strain. In graphene and h-BN, RPBE gains about 0.8 eV for each Å by which the sheet's bonds lengthen in all, which can be most of a low barrier, and rev-vdW-DF2 a third of that. On the chalcogenides that turns the relaxations' noise into up to 0.01 eV, or all of helium's well. "], "members": [{"member": "graphene", "r²SCAN+rVV10": -0.261, "HSE06+D3(BJ)": -0.23, "rev-vdW-DF2": -0.231, "RPBE+D3(0)": -0.267}, {"member": "monolayer h-BN", "r²SCAN+rVV10": -0.256, "HSE06+D3(BJ)": -0.215, "rev-vdW-DF2": -0.251, "RPBE+D3(0)": -0.279}], "agreement": {"margin": 0.02, "all methods": {"on_each_member's_sign": {"agree": 2, "disagree": 0}, "on_each_pair's_order": {"agree": 0, "disagree": 0, "too_close_to_tell": 1}}, "HSE06+D3(BJ) against r²SCAN+rVV10": {"on_each_member's_sign": {"agree": 2, "disagree": 0}, "on_each_pair's_order": {"agree": 0, "disagree": 0, "too_close_to_tell": 1}, "mean_difference": 0.036, "mean_absolute_difference_as_percent_of_the_mean_size": 13.9, "mean_absolute_difference_in_changes_between_members_as_percent_of_their_mean_size": null}, "rev-vdW-DF2 against r²SCAN+rVV10": {"on_each_member's_sign": {"agree": 2, "disagree": 0}, "on_each_pair's_order": {"agree": 0, "disagree": 0, "too_close_to_tell": 1}, "mean_difference": 0.0175, "mean_absolute_difference_as_percent_of_the_mean_size": 6.8, "mean_absolute_difference_in_changes_between_members_as_percent_of_their_mean_size": null}, "RPBE+D3(0) against r²SCAN+rVV10": {"on_each_member's_sign": {"agree": 2, "disagree": 0}, "on_each_pair's_order": {"agree": 0, "disagree": 0, "too_close_to_tell": 1}, "mean_difference": -0.0145, "mean_absolute_difference_as_percent_of_the_mean_size": 5.6, "mean_absolute_difference_in_changes_between_members_as_percent_of_their_mean_size": null}}}]}